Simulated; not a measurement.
{"formula": "Ti2GeSi3", "space_group": "C222_1", "property": "vacancy", "of": {"defect": "Ti vacancy", "site": ["Ti", "4a", 0.2472, 0, 0], "charge": 0}, "method": {"name": "r²SCAN supercell, relaxed in a fixed cell", "program": "dft", "known_error": "In 25 pure metals the vacancy's energy was 0.3 eV from the measured one on average and up to 1.1 eV off; no alloy or metallic compound was checked, and of magnetic compounds only two oxides, whose O vacancies were 0.3 and 0.9 eV too high."}, "notes": ["It is in a supercell of 48 atoms that repeats every 9.6 Å.", "In the compound the chemical potential of Ti is at most its element's, and wherever it is lower, the vacancy costs less by as much.", "An element's sites are numbered in the order in which the structure lists them."], "values": {"formation_energy_with_its_atom_put_in_its_element_eV": 3.79, "the_same_with_no_atom_moved_eV": 4.09, "element_as": "ω-Ti (space group P6/mmm, lower in r²SCAN than its usual form)", "change_of_net_moment_muB": 0.0}, "structure": {"cell": {"a": 4.843, "b": 8.335, "c": 8.581}, "sites": [["Ti", "4a", 0.2472, 0, 0], ["Ti", "4b", 0, 0.751, 0.25], ["Ge", "4b", 0, 0.4146, 0.25], ["Si", "4b", 0, 0.0873, 0.25], ["Si", "8c", 0.244, 0.1638, 0.4968]], "relaxed_in": "r²SCAN", "starting_structure": "an ordered model of a disordered alloy, made by putting other elements into a structure from the Materials Project or the Crystallography Open Database and relaxing it with the learned potential PET-OMat"}, "ground_state": {"method": "r²SCAN", "program": "dft", "energy_above_hull_meV_per_atom": 65, "magnetic_order": "none"}, "notes_on_the_results": {"notes": ["Of the sites that DFT relaxed, the cheapest is Ti1.", "Relaxing moves the nearest atoms: 8 Si by between 0.08 Å inwards and 0.05 Å outwards; 2 Ge by 0.17 Å inwards on average.", "A learned potential (PET-OMat) gave DFT its first guesses, and found no other low minimum by pushing the atoms around this vacancy. Also relaxed: Ti2, 0.04 eV higher (its largest move is Si's 0.13 Å)."]}, "run_times": {"this_property": ["The learned potential PET-OMat, relaxations of a supercell with a vacancy (47 atoms, 2 defect positions): 49 s on 16 vCPUs (Intel Xeon).", "r²SCAN relaxation in a fixed cell, 3 runs (3×3×3 k-mesh, 5 steps): from 29 s (47 atoms) to 38 s (48 atoms) on 16 vCPUs (AMD EPYC), summing to 1.8 min.", "r²SCAN single point, 9 runs: from 13 s (12 atoms, 864 k-points) to 2.2 min (47 atoms, 6×6×6 k-mesh) on 16 vCPUs (AMD EPYC), summing to 8.4 min.", "r²SCAN single point (12 atoms, 108 k-points): 13 s on 4 vCPUs (AMD EPYC).", "Together these used 2.9 vCPU-hours.", "Its runs, timed or not, include those on the perfect crystal, but not any shared ones behind its element's energy."]}}